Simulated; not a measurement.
{"formula": "Na3LiBr4", "space_group": "Cmmm", "property": "Bader charges", "method": {"name": "r²SCAN+rVV10, with Bader's analysis of the density", "program": "our DFT code", "known_error": "In our tests on over 100 crystals, our DFT code's and VASP's mean charges of an element differed by 0.01 e in the median, and by about 0.3 e at most, in perchlorates, where our DFT code's match a calculation with all the electrons."}, "notes": ["A Bader charge is not an oxidation state: in a salt it's usually smaller, and in an alloy it also counts how the atoms share the space.", "Our own script averages the atoms' charges, and gives any maximum of the density on a bond between two like atoms of a non-metal or metalloid to those atoms.", "The remaining notes are on the crystal's structure and ground state.", "The gap of a halide in r²SCAN+rVV10 is typically 25 to 35% too narrow, by our tests."], "values": {"mean_charges_e": {"Na": 0.87, "Li": 0.92, "Br": -0.88}, "mean_basin_volumes_Å3": {"Na": 9.3, "Li": 4.2, "Br": 40.6}}, "structure": {"cell": {"a": 8.208, "b": 11.585, "c": 4.092}, "sites": [["Na", "2a", 0, 0, 0], ["Na", "4f", 0.25, 0.25, 0.5], ["Li", "2b", 0.5, 0, 0], ["Br", "4h", 0.2621, 0, 0.5], ["Br", "4i", 0, 0.2567, 0]], "relaxed_in": "r²SCAN+rVV10", "starting_structure": "a calculated one from the Alexandria database"}, "ground_state": {"method": "r²SCAN+rVV10", "program": "our DFT code", "energy_above_hull_meV_per_atom": 11, "magnetic_order": "none"}, "run_times": {"this_property": ["Our DFT code, r²SCAN+rVV10 single point with Bader charges (8 atoms, 224 k-points): 19 s on 4 vCPUs (Intel Xeon)."]}}